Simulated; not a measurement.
{"formula": "Tl2RuBrCl5", "space_group": "Fmm2", "property": "refractive index and optical absorption", "method": {"name": "r²SCAN+rVV10 by independent particles, moved to HSE06's gap, without excitons, local fields, phonons or spin–orbit coupling", "program": "dft", "known_error": "We have no test on magnets, and in our tests on 54 other crystals with direct gaps over 1.2 eV, it missed the refractive index measured below the gap by 3% on average."}, "notes": ["Spin–orbit coupling, which is left out, may change the gap and this spectrum.", "The onsets share the error of HSE06's gap. In our one test on a magnet of a 4d or 5d metal HSE06's gap was about 2 eV wider than the measured one, and in 44 magnetic insulators of 3d metals it missed by 0.7 eV on average.", "The remaining notes are on the crystal's structure and ground state.", "Without a U, the gap in r²SCAN+rVV10 of a compound with moments on an open d shell can be several times too narrow.", "The magnetic orders were compared without spin–orbit coupling, which is strong on Ru, and can change which is lowest.", "r²SCAN+rVV10 can choose the wrong magnetic order, or give one to a crystal that really has none."], "caution": "Some of these results are doubtful; see the notes after them.", "values": {"refractive_index_at_long_wavelengths": 2.3, "electronic_permittivity": 5.27, "refractive_index_at_589_nm": 2.62, "refractive_index_at_589_nm_by_polarisation": {"along a": 2.86, "along b": 2.41, "along c": 2.57}, "birefringence_at_long_wavelengths": 0.129, "birefringence_at_589_nm": 0.449, "abbe_number": null, "onset_of_direct_absorption_at_1_per_μm_eV": 1.52, "onset_above_band_gap_eV": 0.08, "onset_of_direct_absorption_at_10_per_μm_eV": 2.46, "direct_absorption_at_589_nm_per_μm": 4.3, "efficiency_of_an_ideal_solar_cell_0.5_μm_thick_by_direct_absorption_percent": 20.9}, "structure": {"cell": {"a": 9.324, "b": 9.959, "c": 10.009}, "sites": [["Tl", "8b", 0.25, 0.25, 0], ["Ru", "4a", 0, 0, 0.2494], ["Br", "4a", 0, 0, 0.4973], ["Cl", "4a", 0, 0, 0.0139], ["Cl", "8c", 0, 0.2358, 0.2498], ["Cl", "8d", 0.2463, 0, 0.2513]], "relaxed_in": "r²SCAN+rVV10", "starting_structure": "a calculated one from the Alexandria database"}, "ground_state": {"method": "r²SCAN+rVV10", "program": "dft", "energy_above_hull_meV_per_atom": 2, "magnetic_order": "antiferromagnetic"}, "notes_on_the_results": {"notes": ["Every transition is moved up by 1.06 eV, which makes the least direct gap 1.49 eV, as in HSE06. The band gap in HSE06 is 1.43 eV, and without phonons nothing is absorbed between the two.", "The transition across r²SCAN+rVV10's least direct gap is forbidden or nearly so: its Kane energy 2|p|²/m is under 0.01 eV. No transition at that point up to 3.0 eV higher has a mean Kane energy of 1 eV.", "The polarisations' onsets lie close together: their spread, from where one reaches 1 per μm to where all do, is 0.04 eV.", "Up to 8 eV, the mean ε₂, smoothed by 0.1 eV, has peaks of 0.62 at 1.6 eV, 3.3 at 2.7 eV, 3.3 at 3.3 eV and 7.4 at 6.9 eV.", "Light of 589 nm lies above the direct gap, so the index there is the real part of a complex one, which we haven't tested and which can change fast with the wavelength. The mean index rises by 0.3979 from 656 to 486 nm, for an Abbe number of 4.0, which doesn't count, since the crystal absorbs at or near those wavelengths.", "Sunlight (AM1.5G) offers 31.6 mA/cm² above the band gap of 1.43 eV, of which a film 500 nm thick on a mirror, with no reflection at its front, absorbs 20.2 by direct transitions. With only the radiative loss of a perfect absorber with that gap, a film's efficiency would be 20.9%. That is as uncertain as the absorption near the edge.", "The shift exceeds the gap that it corrects, so the strength of the absorption near the edge is uncertain. Where that absorption is strong, the index is uncertain too, even at long wavelengths. In a magnet one shift for all transitions is crude, and those within an ion's own shell, which colour many such crystals, are missing. Local fields would lower the index and the absorption most for light polarised perpendicular to its layers. In our tests on four layered semiconductors, that index less the one within the layers was 0.2 to 0.6 too high, so a large birefringence may be half the real one, and a small one many times too small or of the wrong sign. With Tl, spin–orbit coupling could lower the edge by anything from almost nothing to about 1.2 eV, and no value from this spectrum is corrected for that. If p, d or f levels of Tl form a band edge, spin–orbit coupling mixes them, which can brighten a weak or forbidden transition, though not one that parity forbids.", "The remaining notes are on the crystal's structure and ground state.", "The crystal's relaxation began in space group I4mm with 9 atoms in the primitive cell, and didn't keep that symmetry."]}, "run_times": {"this_property": ["HSE06 single point with band energies (18 atoms, 3×3×3 k-mesh, bands at 6 k-points, spin-polarised): 48 s on 16 vCPUs (AMD EPYC).", "r²SCAN+rVV10 single point with independent-particle optics (18 atoms, 108 k-points, 178 bands, k·p interpolation between the k-points, spin-polarised): 1.7 min on 16 vCPUs (Intel Xeon).", "r²SCAN+rVV10 single point with independent-particle optics (18 atoms, 108 k-points, 1 k-point for the optics, 33 empty bands, spin-polarised): 2.6 min on 16 vCPUs (Intel Xeon).", "Together these used 82 vCPU-minutes."]}}